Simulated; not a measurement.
{"formula": "KMn2O4", "space_group": "P-1", "property": "Bader charges", "method": {"name": "r²SCAN+U (U = 1.7 eV on Mn), with Bader's analysis of the density", "program": "our DFT code", "known_error": "In our tests on over 100 crystals, our DFT code's and VASP's mean charges of an element differed by 0.01 e in the median, and by about 0.3 e at most, in perchlorates, where our DFT code's match a calculation with all the electrons."}, "notes": ["Sites are numbered by element in the order of the structure's list, and are given only where an element's atoms differ by 0.05 e or more.", "A Bader charge is not an oxidation state: in a salt it's usually smaller, and in an alloy it also counts how the atoms share the space.", "Our own script averages the atoms' charges, and gives any maximum of the density on a bond between two like atoms of a non-metal or metalloid to those atoms.", "The remaining notes are on the crystal's structure and ground state.", "In our tests on oxides, the gap in r²SCAN with a U missed measured ones by 0.5 eV on average, and was about as often too wide as too narrow.", "r²SCAN+U can choose the wrong magnetic order, or give one to a crystal that really has none."], "caution": "The crystal's structure or ground state is in some doubt; see the notes after the results.", "structure": {"cell": {"a": 2.98, "b": 5.064, "c": 6.5, "alpha": 104.96, "beta": 91.25, "gamma": 93.48}, "sites": [["K", "1a", 0, 0, 0], ["Mn", "1f", 0.5, 0, 0.5], ["Mn", "1g", 0, 0.5, 0.5], ["O", "2i", 0.0251, 0.2081, 0.6545], ["O", "2i", 0.4653, 0.7408, 0.6638]], "relaxed_in": "r²SCAN+U (U = 1.7 eV on Mn)", "starting_structure": "a calculated one from the Materials Project"}, "values": {"mean_charges_e": {"K": 0.87, "Mn": 1.89, "O": -1.16}, "charges_of_unlike_sites_e": {"Mn1": 1.97, "Mn2": 1.81, "O1": -1.13, "O2": -1.2}, "mean_basin_volumes_Å3": {"K": 18.6, "Mn": 7.5, "O": 13.9}}, "ground_state": {"method": "r²SCAN+U", "program": "our DFT code", "energy_above_hull_meV_per_atom": 33, "magnetic_order": "antiferromagnetic"}, "notes_on_the_results": {"notes": ["The basins leave out 6% of the cell, where the density is under 0.001 electrons per bohr³.", "The remaining notes are on the crystal's structure and ground state.", "The crystal lies 33 meV per atom above another structure of this formula, one built by analogy with a form of NaFe₂O₄, in space group Pmmn."]}, "run_times": {"this_property": ["Our DFT code, r²SCAN+U single point with Bader charges (14 atoms, 240 k-points, spin-polarised): 74 s on 16 vCPUs (Intel Xeon)."]}}